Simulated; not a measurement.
{"material": "amorphous Si₅₁B₃₂Ge₁₇ oxide", "family": "silicate glasses and oxynitrides", "design": {"base": "Si", "second": "Ge", "second_percent": 17, "third": "B", "third_percent": 32, "fourth": null, "fourth_percent": 0, "nitrogen": 0}, "nominal_atomic_percent": {"B": 11.27, "Ge": 5.99, "O": 64.79, "Si": 17.96}, "method": "One cell of this glass, which learned potentials quenched from the melt and DFT then relaxed. One cell's values scatter about the glass's. Springs kept the hot anions from pairing. So fast a quench leaves more disorder than a real glass has, and the composition may really crystallise or unmix. VASP then calculated the cells in r²SCAN+rVV10 at one k-point, without spin. A learned potential proposes how the ions follow a strain or a field, and directions in which it slides are pinned. That can leave one cell's modulus a fifth too high. The moduli are Voigt's averages, an upper bound. Neighbours are counted within 1.32 times the cation's usual distance to its three nearest anions, and their means are over the cations. The mean bond length averages each kind of bond's median. The formation energy is from the elements' crystals and molecules, with no correction. The electrons' responses are plain r²SCAN's. The spectrum is of independent electrons on a finer mesh, with the empty bands raised by HSE06's shift. Tauc's line is fitted where α is 30,000 to 100,000 per cm, and no gap is given where it ends well below the cells' lowest transitions. The index is at 633 nm, from ε∞ in a finite field, with that spectrum's dispersion.", "check_against_measurements": {"summary": "Against measurements on dense films and bulk glasses of oxides and oxynitrides, this method's mean error, and its root-mean-square error in a change, were: density 1% low and 5% (45 cases); Young's modulus 18% low and 21% (29 cases); index 1% high and 3% (34 cases); dielectric constant κ 3% low and 37% (76 cases); Tauc gap 13% low and 23% (31 cases, and 1 with no value). Over amorphous materials of all sorts, they were 1% high and 2% for 50 bond lengths, and 1% high and 13% for 53 coordination numbers. No formation energy or thermal conductivity was compared.", "properties": {"density": {"bar": "met", "least_change_taken_as_resolved": "12%"}, "Young's modulus": {"bar": "missed, with an error in a change of 21% (23% among films), against a bar of 11% and 64% for predicting no change", "least_change_taken_as_resolved": "26%"}, "refractive index": {"bar": "missed, with an error in a change of 4.1% among films, against a bar of 3.5% and 19% for predicting no change", "least_change_taken_as_resolved": "7%"}, "dielectric constant κ": {"bar": "missed, with an error in a change of 37% (45% among films), against a bar of 15% and 90% for predicting no change", "least_change_taken_as_resolved": "57%"}, "Tauc gap": {"bar": "missed, with an error in a change of 23%, against a bar of 9% and 39% for predicting no change", "least_change_taken_as_resolved": "26%"}, "mean bond length": {"bar": "missed, with an error in a change of 2.7% among films, against a bar of 2% and 22% for predicting no change", "least_change_taken_as_resolved": "4%"}, "mean coordination number": {"bar": "missed, with an error in a change of 13% (15% among films), against a bar of 10% and 69% for predicting no change", "least_change_taken_as_resolved": "17%"}}}, "atoms_in_the_cell": {"B": 10, "Ge": 6, "O": 63, "Si": 18}, "density_g_per_cm3": 2.534, "youngs_modulus_gpa": 39.91, "mean_coordination": 3.706, "mean_bond_length_angstrom": 1.581, "formation_energy_ev_per_atom": -2.618, "static_dielectric_constant": 4.462, "refractive_index": 1.518, "tauc_gap_ev": 5.711, "bulk_modulus_gpa": 32.069, "shear_modulus_gpa": 15.438, "electronic_dielectric_constant": 2.276, "hse06_gap_between_levels_at_gamma_ev": 4.924, "failures": [], "structure_from_the_learned_potential": {"cubic_cell_side_angstrom": 11.057, "positions_angstrom": {"B": [[2.68, 6.004, 3.884], [7.558, 8.214, 0.255], [4.542, 0.56, 0.299], [0.372, 10.753, 10.265], [0.185, 6.216, 0.764], [8.721, 2.256, 0.331], [3.525, 7.828, 10.615], [10.676, 7.373, 2.92], [3.118, 8.898, 8.324], [10.053, 0.965, 4.194]], "Ge": [[3.327, 1.784, 7.015], [8.195, 4.105, 4.382], [9.6, 2.292, 6.495], [4.772, 5.137, 10.931], [6.428, 6.357, 6.322], [5.33, 2.793, 1.719]], "O": [[3.858, 2.685, 2.635], [7.142, 8.111, 1.543], [7.583, 3.0, 0.104], [3.214, 8.607, 0.632], [4.894, 10.733, 10.368], [3.642, 0.139, 1.225], [4.309, 9.571, 8.155], [1.446, 10.404, 11.01], [1.056, 3.343, 9.79], [9.367, 7.814, 6.138], [10.688, 8.72, 3.096], [5.964, 4.702, 9.757], [5.177, 7.261, 5.577], [0.404, 6.771, 1.989], [10.817, 0.211, 3.349], [8.749, 1.265, 3.882], [7.19, 2.74, 8.589], [5.449, 4.516, 1.376], [8.383, 0.555, 9.402], [1.807, 3.144, 4.097], [9.853, 2.517, 10.676], [2.939, 8.054, 9.377], [3.228, 7.246, 3.812], [7.24, 10.543, 2.599], [1.222, 5.629, 0.108], [3.637, 1.099, 8.588], [2.583, 0.491, 6.133], [1.633, 3.328, 1.337], [5.105, 1.794, 0.285], [1.105, 9.693, 5.039], [7.72, 6.032, 5.061], [0.424, 0.803, 9.476], [8.558, 4.809, 9.532], [2.304, 3.206, 6.729], [7.219, 7.28, 7.544], [8.71, 1.252, 1.251], [8.703, 9.367, 8.212], [5.393, 8.739, 3.36], [9.607, 6.998, 8.695], [2.055, 5.563, 5.064], [7.692, 7.079, 10.563], [4.437, 6.828, 10.813], [7.891, 8.47, 4.063], [2.779, 5.177, 2.794], [3.343, 4.228, 10.542], [6.621, 3.458, 4.817], [8.691, 4.148, 2.821], [4.956, 2.273, 6.549], [1.897, 9.905, 2.53], [4.088, 4.146, 5.041], [9.174, 3.845, 5.83], [10.603, 1.41, 5.363], [2.148, 9.119, 7.378], [3.72, 9.403, 5.233], [6.532, 1.984, 2.651], [10.315, 9.959, 10.28], [10.374, 2.655, 8.001], [8.255, 1.209, 6.804], [9.876, 6.649, 3.758], [10.019, 6.317, 0.189], [5.83, 4.841, 6.874], [6.157, 0.292, 8.081], [7.832, 9.44, 10.776]], "Si": [[5.404, 3.647, 5.823], [7.802, 1.004, 2.571], [10.912, 2.317, 9.478], [8.82, 10.08, 9.668], [2.484, 4.0, 5.314], [8.772, 7.307, 4.724], [1.795, 4.129, 10.975], [4.768, 10.982, 8.786], [6.911, 8.999, 2.875], [7.471, 1.202, 8.21], [7.305, 3.821, 9.778], [2.397, 9.947, 5.976], [8.992, 6.276, 10.014], [4.385, 8.156, 4.478], [8.75, 7.866, 7.635], [2.506, 3.555, 2.679], [0.628, 9.92, 3.512], [2.539, 10.011, 1.063]]}}, "structure_relaxed_by_dft": {"cubic_cell_side_angstrom": 11.048, "positions_angstrom": {"B": [[2.671, 6.009, 3.873], [7.54, 8.205, 0.252], [4.545, 0.572, 0.302], [0.378, 10.738, 10.258], [0.201, 6.206, 0.746], [8.726, 2.257, 0.327], [3.527, 7.825, 10.626], [10.677, 7.353, 2.914], [3.094, 8.886, 8.33], [10.055, 0.974, 4.191]], "Ge": [[3.313, 1.785, 7.019], [8.178, 4.098, 4.362], [9.59, 2.292, 6.487], [4.783, 5.141, 10.938], [6.421, 6.344, 6.31], [5.333, 2.802, 1.725]], "O": [[3.852, 2.693, 2.629], [7.118, 8.103, 1.54], [7.588, 3.003, 0.093], [3.223, 8.603, 0.656], [4.901, 10.732, 10.363], [3.638, 0.155, 1.225], [4.28, 9.571, 8.151], [1.45, 10.389, 11.006], [1.077, 3.336, 9.77], [9.365, 7.805, 6.124], [10.682, 8.702, 3.088], [5.954, 4.693, 9.75], [5.176, 7.247, 5.554], [0.407, 6.753, 1.977], [10.799, 0.204, 3.345], [8.752, 1.297, 3.881], [7.174, 2.736, 8.567], [5.473, 4.528, 1.393], [8.373, 0.565, 9.394], [1.798, 3.148, 4.097], [9.865, 2.514, 10.671], [2.933, 8.051, 9.392], [3.223, 7.25, 3.795], [7.267, 10.531, 2.612], [1.242, 5.62, 0.094], [3.634, 1.109, 8.599], [2.56, 0.487, 6.152], [1.617, 3.32, 1.333], [5.111, 1.809, 0.284], [1.088, 9.677, 5.041], [7.717, 6.011, 5.05], [0.434, 0.797, 9.461], [8.551, 4.806, 9.498], [2.289, 3.212, 6.738], [7.217, 7.274, 7.529], [8.7, 1.251, 1.247], [8.7, 9.368, 8.2], [5.383, 8.766, 3.366], [9.606, 7.0, 8.683], [2.044, 5.572, 5.057], [7.688, 7.065, 10.554], [4.452, 6.83, 10.81], [7.883, 8.439, 4.047], [2.767, 5.176, 2.783], [3.362, 4.214, 10.559], [6.605, 3.452, 4.81], [8.661, 4.136, 2.793], [4.943, 2.259, 6.542], [1.897, 9.904, 2.539], [4.076, 4.149, 5.05], [9.16, 3.843, 5.818], [10.606, 1.407, 5.368], [2.119, 9.1, 7.383], [3.703, 9.39, 5.247], [6.519, 1.968, 2.655], [10.301, 9.957, 10.279], [10.364, 2.652, 7.994], [8.248, 1.202, 6.787], [9.879, 6.627, 3.758], [10.024, 6.298, 0.17], [5.829, 4.829, 6.881], [6.15, 0.278, 8.065], [7.813, 9.43, 10.755]], "Si": [[5.394, 3.638, 5.824], [7.804, 1.008, 2.575], [10.916, 2.314, 9.467], [8.807, 10.078, 9.66], [2.469, 4.007, 5.319], [8.768, 7.285, 4.715], [1.807, 4.117, 10.962], [4.762, 10.971, 8.78], [6.903, 8.992, 2.874], [7.459, 1.196, 8.193], [7.299, 3.818, 9.755], [2.375, 9.932, 5.984], [8.987, 6.267, 9.996], [4.375, 8.158, 4.473], [8.748, 7.866, 7.622], [2.493, 3.553, 2.675], [0.623, 9.906, 3.512], [2.542, 10.008, 1.074]]}}, "run_times": ["melt and quench on the learned potential PET-MAD-S 1.6, 6 runs (97 to 102 atoms): 7,337 to 10,898 s each on 4 vCPUs (AMD EPYC).", "r²SCAN+rVV10 relaxation in VASP, 6 runs (97 to 102 atoms): 442 to 2,514 s each on 16 vCPUs (AMD EPYC, Intel Xeon).", "r²SCAN response to a field in VASP, 4 runs (97 to 102 atoms): 820 to 3,049 s each on 16 vCPUs (AMD EPYC, Intel Xeon).", "r²SCAN response to a field in VASP (again, by damped steps, as the Born charges had missed their sum rule), 2 runs (102 atoms): 1,590 to 2,656 s each on 16 vCPUs (AMD EPYC, Intel Xeon).", "r²SCAN+rVV10 force constants in VASP, 4 runs (97 to 102 atoms): 821 to 1,129 s each on 16 vCPUs (AMD EPYC, Intel Xeon).", "r²SCAN+rVV10 elastic constants in VASP, 6 runs (97 to 102 atoms): 1,428 to 2,174 s each on 16 vCPUs (AMD EPYC, Intel Xeon).", "HSE06 levels in VASP, 4 runs (97 to 102 atoms): 151 to 210 s each on 16 vCPUs (AMD EPYC, Intel Xeon).", "r²SCAN optical spectrum in VASP, 4 runs (97 to 102 atoms): 402 to 660 s each on 16 vCPUs (AMD EPYC, Intel Xeon)."]}